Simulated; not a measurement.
{"formula": "Hf2ZrN2", "space_group": "R-3m", "property": "phonon spectrum", "method": {"name": "harmonic phonons by finite displacements in r²SCAN", "program": "The DFT code for the forces and phonopy 4.13 for the interpolation, with our own scripts for the force constants and sums", "known_error": "In our tests on crystals that r²SCAN makes metals without moments, the entropy at 298 K was typically 2% from the measured one and at worst 13% too low (13 crystals), the highest optical frequency at Γ, without any longitudinal shift, typically 4% and at worst 14% (14), and the zone's boundary wasn't tested."}, "notes": ["The force constants are from frozen waves at 8 distinct wavevectors, on a superlattice that is at least 12 Å across.", "The electrons are smeared by 0.15 eV, which weakens any anomaly that comes from the Fermi surface.", "The sums over the modes are given whether or not the crystal survives to each temperature, and leave out anharmonicity, thermal expansion and the electrons' part.", "The k-points can move a metal's low modes far: in our tests a denser mesh raised one by half in one metal, and made a large imaginary one real in another.", "An instability that the Fermi surface causes between the calculated wavevectors could be missed, as could a weak one to a uniform strain.", "The Debye temperature is that of a Debye spectrum with the same mean frequency, and can lie far from the usual one, which rests on the sound waves.", "The dispersion's lines are in the reciprocal axes of the conventional cell, and run from Γ up to the wave that doubles the primitive cell. A point with * is interpolated, which is least sure for the lowest branches, and can make a real mode imaginary.", "Wavevectors q are in the reciprocal axes of the conventional cell.", "The values leave out spin–orbit coupling."], "values": {"has_imaginary_modes": false, "highest_frequency_cm-1": 524, "optical_frequencies_at_gamma_cm-1": [92, 92, 137, 137, 157, 223, 457, 474, 474, 482, 482, 497], "frequencies_at_zone_boundary_cm-1": {"q = (0, 0, 3/2)": [64, 64, 70, 70, 113, 120, 141, 141, 212, 474, 474, 476, 478, 478, 496], "q = (1/2, 0, 1/2)": [117, 124, 140, 143, 162, 175, 196, 198, 269, 453, 460, 469, 488, 505, 517], "q = (0, 1/2, 1)": [126, 126, 141, 145, 170, 174, 200, 204, 271, 451, 472, 472, 480, 506, 511]}, "dispersion_cm-1": {"(ζ, 0, 0)": {"ζ = 0": [0, 0, 0, 92, 92, 137, 137, 157, 223, 457, 474, 474, 482, 482, 497], "ζ = 3/8*": [112, 118, 136, 141, 158, 163, 190, 206, 251, 450, 466, 476, 477, 503, 511], "ζ = 3/4": [98, 103, 113, 120, 133, 144, 166, 207, 210, 456, 463, 473, 476, 486, 498], "ζ = 9/8*": [61, 69, 90, 97, 107, 136, 147, 160, 214, 465, 468, 471, 475, 489, 494], "ζ = 3/2": [126, 126, 141, 145, 170, 174, 200, 204, 271, 451, 472, 472, 480, 506, 511]}, "(ζ, ζ, 0)": {"ζ = 0": [0, 0, 0, 92, 92, 137, 137, 157, 223, 457, 474, 474, 482, 482, 497], "ζ = 1/6*": [94, 112, 117, 138, 138, 149, 177, 214, 219, 460, 465, 472, 482, 492, 506], "ζ = 1/4": [114, 131, 133, 145, 164, 171, 205, 217, 254, 463, 466, 476, 498, 505, 521], "ζ = 1/3*": [126, 129, 139, 147, 174, 179, 206, 240, 241, 464, 468, 477, 510, 517, 519], "ζ = 1/2": [126, 126, 141, 145, 170, 174, 200, 204, 271, 451, 472, 472, 480, 506, 511]}, "(0, 0, ζ)": {"ζ = 0": [0, 0, 0, 92, 92, 137, 137, 157, 223, 457, 474, 474, 482, 482, 497], "ζ = 3/8*": [19, 19, 31, 91, 91, 138, 138, 155, 221, 460, 474, 474, 481, 481, 497], "ζ = 3/4*": [38, 38, 62, 86, 86, 139, 139, 149, 217, 466, 474, 474, 480, 480, 497], "ζ = 9/8*": [53, 53, 78, 78, 91, 137, 140, 140, 214, 473, 474, 474, 479, 479, 497], "ζ = 3/2": [64, 64, 70, 70, 113, 120, 141, 141, 212, 474, 474, 476, 478, 478, 496]}}, "density_of_states": {"bin_width_cm-1": 40, "percent_of_modes": [0, 2, 11, 22, 11, 10, 4, 0, 0, 0, 0, 22, 17, 0]}, "mean_frequency_cm-1": 286, "mean_frequency_by_element_cm-1": {"Hf": 137, "Zr": 207, "N": 475}, "debye_temperature_of_the_mean_frequency_K": 549, "widest_gap_cm-1": 177, "branch_groups": [{"branches": 9, "range_cm-1": [0, 271], "kinetic_energy_percent": {"Hf": 66, "Zr": 32}}, {"branches": 6, "range_cm-1": [448, 524], "kinetic_energy_percent": {"N": 98}}], "zero_point_energy_meV_per_atom": 53.2, "vibrational_free_energy_meV_per_atom": {"50 K": 53, "100 K": 51, "200 K": 39, "298 K": 19, "600 K": -83, "1000 K": -274}, "vibrational_entropy_J_per_K_mol_atoms": {"50 K": 1.5, "100 K": 6.5, "200 K": 16.2, "298 K": 23.8, "600 K": 39.6, "1000 K": 51.9}, "isochoric_heat_capacity_J_per_K_mol_atoms": {"50 K": 4.1, "100 K": 10.4, "200 K": 17.4, "298 K": 20.7, "600 K": 23.7, "1000 K": 24.5}, "isochoric_specific_heat_at_298_K_J_per_g_K": 0.217, "mean_on_site_force_constant_N_per_m": {"Hf": 213, "Zr": 250, "N": 189}, "rms_displacement_along_one_axis_at_298_K_Å": {"Hf": 0.053, "Zr": 0.052, "N": 0.062}, "rms_displacement_along_one_axis_at_0_K_Å": {"Hf": 0.027, "Zr": 0.031, "N": 0.051}, "rms_displacement_by_axis_at_298_K_Å": {"Hf": {"c": 0.054, "perpendicular to c": 0.053}, "Zr": {"c": 0.054, "perpendicular to c": 0.051}, "N": {"c": 0.063, "perpendicular to c": 0.061}}}, "structure": {"cell": {"a": 3.23, "c": 23.367}, "sites": [["Hf", "6c", 0, 0, 0.221], ["Zr", "3a", 0, 0, 0], ["N", "6c", 0, 0, 0.3903]], "relaxed_in": "r²SCAN", "starting_structure": "a calculated one, made by putting other elements into a structure from the Materials Project or the Crystallography Open Database and relaxing it with the learned potential PET-OMat"}, "ground_state": {"method": "r²SCAN", "program": "dft", "energy_above_hull_meV_per_atom": 0, "magnetic_order": "none"}, "notes_on_the_results": {"notes": ["The zone's boundary is listed only where a wave doubles the cell. The softest mode there has 67% of its kinetic energy on Hf and 27% on Zr, and moves the atoms mostly perpendicular to c. Zr moves furthest."]}, "run_times": {"this_property": ["r²SCAN single point (5 atoms, 1,600 k-points): 18 s on 4 vCPUs (Intel Xeon).", "r²SCAN single point, 39 runs: from 17 s (5 atoms, 1,600 k-points) to 3.8 min (20 atoms, 400 k-points) on 16 vCPUs, summing to 47 min.", "phonopy, phonon spectrum and thermal properties from given force constants (5 atoms): 2 s on 4 vCPUs (AMD EPYC).", "phonopy, phonon density of states from given force constants (5 atoms): 2 s on 4 vCPUs (AMD EPYC).", "phonopy, phonon dispersion from given force constants (5 atoms): 2 s on 4 vCPUs (AMD EPYC).", "Together these used 13 vCPU-hours."]}}